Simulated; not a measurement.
{"formula": "HfCrFe", "space_group": "Imma", "property": "relaxed structure and formation energy", "method": {"name": "r²SCAN", "program": "dft", "known_error": "On magnetic metals in our tests, it missed measured formation enthalpies by 0.08 eV per atom and volumes by 2% on average. Its competing phases and elements may have used any of our builds. Put on one zero, their energies agreed within 0.13 meV per atom in nine of ten, but about one magnetic run in fifty ended in another state."}, "notes": ["A learned potential took the relaxation's first steps, and DFT finished it. No distortion of lower symmetry was looked for, except any that an order of spins or orbitals brings, so the crystal may be unstable against one.", "The values with spin–orbit coupling rest on a further run, with no atom moved and the spins started along c. All the others leave it out.", "The hull is built from a list of measured and predicted phases of these elements, in the same method. Most of those were relaxed by a learned potential and then loosely by DFT, which in a few left the potential's cell as it was.", "In our tests the cohesive energies of 22 transition metals missed by 0.4 eV per atom on average, and a compound carries its elements' errors in proportion.", "The states at the Fermi level are averaged over about 0.1 eV.", "Our list of phases has no other structure of this formula, so none was compared.", "r²SCAN puts the magnetic metals Cr, Fe and Co too low in energy beside many of their compounds, so one that has been made can seem unstable, most of all where that element is among its competing phases. In our tests, the formation energies of CoSb, Co₂P, Zr₂Co, HfCo₂, FeGe, FeSi and Cr₃Si lay about 0.1 to 0.2 eV per atom above measured ones, but those of Pt's alloys with Cr or Fe (CrPt₃, FePt, FePt₃ and Fe₃Pt) lay about as far below.", "A non-collinear magnetic order, of which none was calculated, may be lower.", "r²SCAN can give a metal moments that are too large, or that the real one lacks, and can choose the wrong order."], "caution": "Some of these results are doubtful; see the notes after them.", "values": {"formation_energy_eV_per_atom": -0.035, "energy_above_hull_meV_per_atom": 93, "cohesive_energy_eV_per_atom": 4.87, "band_gap_eV": 0.0, "states_at_fermi_level_per_eV_per_atom": 0.66, "unenhanced_sommerfeld_coefficient_mJ_per_K2_per_mol_of_atoms": 1.55, "density_g_per_cm3": 10.57, "volume_Å3_per_atom": 15.0, "magnetic_order": "ferrimagnetic", "kind_of_order_is_decided_in_this_method": true, "net_moment_μB_per_formula_unit": 1.77, "formation_energy_with_spin_orbit_eV_per_atom": -0.039, "band_gap_with_spin_orbit_eV": 0.0, "states_at_fermi_level_with_spin_orbit_per_eV_per_atom": 0.66, "dimensions_of_bonding": 3, "is_polar": false, "nearest_neighbours_Å": {"Cr–Cr": 2.48, "Fe–Fe": 2.51, "Hf–Fe": 2.93}, "neighbours": {"Hf": "6 Fe (4 at 2.93 and 2 at 2.98 Å), 6 Cr (4 at 2.94 and 2 at 2.98 Å) and 4 Hf (2 at 3.07 and 2 at 3.09 Å)", "Cr": "2 Cr at 2.48 Å, 4 Fe at 2.52 Å and 6 Hf (4 at 2.94 and 2 at 2.98 Å) [icosahedron]", "Fe": "2 Fe at 2.51 Å, 4 Cr at 2.52 Å and 6 Hf (4 at 2.93 and 2 at 2.98 Å) [icosahedron]"}, "lowest_mixture_of_other_formulas": [{"formula": "HfFe2", "space_group": "Fd-3m", "share_of_atoms": 0.5, "formation_energy_eV_per_atom": -0.256, "structure_is_from": "the Materials Project"}, {"formula": "Cr", "share_of_atoms": 0.333}, {"formula": "Hf", "share_of_atoms": 0.167}], "energy_above_that_mixture_meV_per_atom": 93}, "structure": {"cell": {"a": 4.969, "b": 5.02, "c": 7.214}, "sites": [["Hf", "4e", 0, 0.25, 0.6254], ["Cr", "4c", 0.25, 0.25, 0.25], ["Fe", "4a", 0, 0, 0]], "relaxed_in": "r²SCAN", "before_relaxation": {"source": "a calculated one from the Alexandria database", "space_group": "Imma", "cell": {"a": 4.754, "b": 5.137, "c": 6.953}, "sites": [["Hf", "4e", 0, 0.25, 0.6223], ["Cr", "4c", 0.25, 0.25, 0.25], ["Fe", "4a", 0, 0, 0]]}}, "notes_on_the_results": {"notes": ["The formation energy is relative to hcp Hf, antiferromagnetic bcc Cr and ferromagnetic bcc Fe.", "In its magnetic order, a distortion strains the crystal by up to 2.7%, which is averaged out in the structure that is given."]}, "run_times": {"relaxation_and_ground_state": ["The learned potential PET-OMat, first guess at the structure, which DFT may not use (6 atoms): 7 s on 4 vCPUs (AMD EPYC).", "r²SCAN single point, 11 runs (6 atoms): from 13 s (8×8×8 k-mesh, light settings) to 43 s (10×10×10 k-mesh, spin-polarised) on 4 vCPUs (AMD EPYC), summing to 5.0 min.", "r²SCAN single point, 14 runs (spin-polarised): from 9 s (12 atoms, 240 k-points, light settings) to 47 s (6 atoms, 8×8×8 k-mesh, light settings) on 16 vCPUs (AMD EPYC), summing to 5.0 min.", "r²SCAN relaxation, 5 runs (6 atoms, spin-polarised): from 12 s (432 k-points, 4 steps) to 23 s (8×8×8 k-mesh, 6 steps) on 16 vCPUs, summing to 85 s.", "r²SCAN single point, 4 runs (6 atoms, spin-polarised): from 36 s (5×5×5 k-mesh) to 2.2 min (8×8×8 k-mesh, light settings) on 4 vCPUs (AMD EPYC), summing to 4.7 min.", "r²SCAN single point with band energies (6 atoms, 10×10×10 k-mesh, bands at 629 k-points, spin-polarised): 25 s on 16 vCPUs (AMD EPYC).", "r²SCAN single point with density of states (6 atoms, 6×6×6 k-mesh, 12×12×12 k-mesh for the density of states, spin-polarised): 14 s on 16 vCPUs (AMD EPYC).", "r²SCAN+SOC single point with density of states (6 atoms, 6×6×6 k-mesh, 12×12×12 k-mesh for the density of states): 42 s on 16 vCPUs (AMD EPYC).", "Together these used 2.7 vCPU-hours."]}}